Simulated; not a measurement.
{"what": "The passage of one Ta atom through monolayer 1H-WSe₂ with no defect, at 4% biaxial tension.", "series": ["Metals through monolayer 1H-WSe₂ with no defect, at 4% biaxial tension (the metal changes)", "Ta through monolayer 1H-WSe₂ with no defect, under biaxial tension (the strain changes)"], "method": "Plane-wave PAW DFT in our DFT code, with a smooth cutoff about 450 eV, Gaussian smearing of 0.01 eV, a dipole correction and a search for lower electronic states at each minimum and top. Structures, and every value that names no other method, are from r²SCAN+rVV10 on Γ alone, at its own lattice constant. The values of HSE06+rVV10, rev-vdW-DF2, RPBE are single points at those structures, and not their own minima or saddles. HSE06's rVV10 has our DFT code's own fitted damping. RPBE has no dispersion. Each value under energies includes the change that r²SCAN+rVV10 gave on a Γ-centred 3×3 k-mesh. The periodic cell is neutral, with one guest, and the sheet free-standing, with no substrate, metal film or field. Energies are static, with no zero-point or thermal terms, and with collinear spin and no spin–orbit coupling.", "search": "The learned potential PET-MAD-S 1.6 proposed the structures: it dropped the atom on up to ten spots of each face (or of one, where they're alike) and put it at 16 random places in the sheet, all within 2.6 Å of the cell's middle, and relaxed 8 ways through, of which 2 had their minima relaxed in DFT. The minima and tops given here were then relaxed in r²SCAN+rVV10, with every atom free and the cell fixed, the tops by a climbing elastic band. The atom was also dropped on any of the usual sites that those lacked, and straight over the potential's best landing, in r²SCAN+rVV10 itself. The path is the lowest over all those hops, which may be joined through copies by symmetry. Hops that looked far lower than the highest weren't climbed. No path was tried on which the atom stays behind in place of one of the sheet's, so a lower route may exist.", "lab_check": "The barriers are unchecked, as we found no measured one for a metal's passage through a known opening. Against related measurements, mostly on supported sheets or bulk crystals, r²SCAN+rVV10 missed two of our marks. Taking a top under the free atom's energy plus 0.3 eV as passable, it gave 4 of 5 reported outcomes (3 of them inferred with DFT's help), but not the only one that was blocked, Au at bilayer silica. For K on graphene it gave a binding 46% (0.46 eV) stronger, and a height just over 7% lower, than those on graphite, against marks of 25% and 7%. It met our marks on 6 bond lengths in graphene's holes (1.2% off on average; 4 are EXAFS fits of N-doped carbon powders) and on adatoms' sites and magnetism (5 of 6 right, but not Co's site).", "known_errors": "The search can miss a lower path or minimum. A second one, with other random starts and twice the effort, moved 5 of 58 random cases' barriers by over 0.1 eV: one down by 0.4 eV (53%), and four up by 8 to 14%. Another learned potential led DFT to a barrier over 0.1 eV lower in 2 of 27 (by 4 to 5%), and to such a deeper minimum in 1 of 28 (by 7% of its binding). Cells about twice as large moved 10 barriers by 0.05 eV on average (1.5% of their mean, but 45% of the smallest), and their binding energies by up to 7%, though the cases that depend most on the k-mesh weren't among them. In 4 cases VASP, on the same structures, differed by up to 0.02 eV in the barrier (at most 8%) and up to 0.13 eV in the binding energy (29% of that one).", "definitions": "A minimum counts if the guest has pulled none of the sheet's atoms from its place, or else only where no other was found. A landing is the lowest such one that an atom dropped from that side relaxed into, which can lie within the sheet, or at which the proposed paths stopped at over 2.2 Å from the middle on that side, if the way from there has the same top. A barrier is the path's top over that landing, so it leaves out the energy to get away again afterwards. The binding energy is the free atom's and the empty sheet's, less that of the deepest minimum that counts, which needn't lie on the path. A height is over the sheet's middle plane, as that lies about the atom. The solid metal is bcc Ta.", "doubts": ["Some of these results are doubtful; see the notes after them."], "empty_sheet": {"cell": "W27Se54", "unstrained_lattice_constant_A": 3.299, "faces_are_alike": true, "widest_straight_channel_radius_to_the_nuclei_A": 1.98, "cell_moment_muB": {"r²SCAN+rVV10": 0.0, "HSE06+rVV10": 0.0, "rev-vdW-DF2": 0.0, "RPBE": 0.0}, "highest_filled_and_lowest_empty_level_from_the_upper_vacuum_eV": {"r²SCAN+rVV10": [-5.41, -4.29], "HSE06+rVV10": [-5.66, -4.18]}}, "free_atom_moment_muB": {"r²SCAN+rVV10": 3.0, "HSE06+rVV10": 3.0, "rev-vdW-DF2": 3.0, "RPBE": 3.0}, "outcome": "A trap lies on the path, out of which the atom has to climb about 4.5 eV in r²SCAN+rVV10, more than the barrier from above. In its deepest minimum the guest has opened a bond of the sheet, and pushed one W 1.6 Å from its site. That minimum still counts, as each atom keeps at least half of its bonds.", "energies": {"barrier_from_above_eV": {"r²SCAN+rVV10": 0.62, "HSE06+rVV10": 0.56, "rev-vdW-DF2": 0.83, "RPBE": 0.75}, "binding_energy_eV": {"r²SCAN+rVV10": 6.07, "HSE06+rVV10": 6.63, "rev-vdW-DF2": 5.7, "RPBE": 4.62}, "top_over_the_free_atom_eV": {"r²SCAN+rVV10": -1.57, "HSE06+rVV10": -1.52, "rev-vdW-DF2": -1.17, "RPBE": -0.59}, "top_over_the_deepest_minimum_eV": {"r²SCAN+rVV10": 4.5, "HSE06+rVV10": 5.1, "rev-vdW-DF2": 4.52, "RPBE": 4.03}, "deepest_minimum_over_the_solid_metal_eV": {"r²SCAN+rVV10": 2.23}, "top_over_the_solid_metal_eV": {"r²SCAN+rVV10": 6.74}}, "agreement": {"barrier_from_above": "The 4 functionals span 0.27 eV (44% of r²SCAN+rVV10's value), and agree on the sign.", "binding_energy": "The 4 functionals span 2.01 eV (33% of r²SCAN+rVV10's value), and agree on the sign.", "top_over_the_free_atom": "The 4 functionals span 0.98 eV (62% of r²SCAN+rVV10's value), and agree on the sign."}, "landing_from_above": {"height_A": 3.08, "nearest_neighbours_A": {"Se": [2.52, 2.52, 2.63], "W": [3.06]}, "guest_hirshfeld_moment_muB": 2.92, "guest_bader_charge_e": 0.78, "largest_move_of_a_sheet_atom_A": 0.15, "cell_moment_muB": {"r²SCAN+rVV10": 5.0, "HSE06+rVV10": 5.0, "rev-vdW-DF2": 5.0, "RPBE": 5.0}, "highest_filled_and_lowest_empty_level_from_the_upper_vacuum_eV": {"r²SCAN+rVV10": [-4.45, -4.22], "HSE06+rVV10": [-4.56, -4.13]}}, "deepest_minimum": {"height_A": -0.0, "nearest_neighbours_A": {"Se": [2.55, 2.55, 2.67, 2.68, 2.77, 2.77], "W": [2.63, 2.67, 2.83]}, "guest_hirshfeld_moment_muB": 0.16, "guest_bader_charge_e": 1.42, "sheet_bonds_opened": ["Se–W from 2.56 to 4.29 Å", "Se–W from 2.56 to 4.29 Å"], "sheet_bonds_made": ["Se–W from 4.28 to 2.68 Å", "Se–W from 4.28 to 2.68 Å"], "largest_move_of_a_sheet_atom_A": 1.65, "cell_moment_muB": {"r²SCAN+rVV10": 1.0, "HSE06+rVV10": 1.0, "rev-vdW-DF2": 1.0, "RPBE": 1.0}, "highest_filled_and_lowest_empty_level_from_the_upper_vacuum_eV": {"r²SCAN+rVV10": [-4.99, -4.48], "HSE06+rVV10": [-5.21, -4.4]}}, "top_of_the_path": {"height_A": 3.52, "nearest_neighbours_A": {"Se": [2.61, 2.61]}, "guest_hirshfeld_moment_muB": 3.33, "guest_bader_charge_e": 0.73, "largest_move_of_a_sheet_atom_A": 0.06, "cell_moment_muB": {"r²SCAN+rVV10": 5.0, "HSE06+rVV10": 5.0, "rev-vdW-DF2": 5.0, "RPBE": 5.0}, "about_the_moments": "On the finer k-mesh r²SCAN+rVV10 gives the cell 4.56 μB, so these moments, and the splitting of any levels, come partly from the coarser one.", "highest_filled_and_lowest_empty_level_from_the_upper_vacuum_eV": {"r²SCAN+rVV10": [-4.15, -4.06], "HSE06+rVV10": [-4.23, -3.95]}, "energy_of_bending_the_sheet_alone_eV": 0.08}, "path": {"about": "From above to below, in r²SCAN+rVV10, without the finer mesh. Energies count from the landing from above, and the images' include the smearing's entropy.", "steps": [{"minimum_eV": 0.0, "height_A": 3.08, "nearest_neighbours_A": {"Se": [2.52, 2.52, 2.63], "W": [3.06]}}, {"hop": "climbed", "top_eV": 0.52, "images_height_A": [3.08, 3.52, 3.51, 3.11, 2.29, 1.74, 1.01, 0.36, -0.0], "images_eV": [0.0, 0.52, 0.52, 0.02, -0.64, -0.78, -1.87, -3.11, -3.94], "images_cell_moment_muB": [5.0, 5.0, 5.0, 5.0, 1.0, 1.0, 1.0, 1.0, 1.0]}, {"minimum_eV": -3.94, "height_A": -0.0, "nearest_neighbours_A": {"Se": [2.55, 2.55, 2.67, 2.68, 2.77, 2.77], "W": [2.63, 2.67, 2.83]}}, {"hop": "a copy of another by symmetry", "top_eV": 0.52, "images_height_A": [0.0, -0.36, -1.01, -1.74, -2.29, -3.11, -3.51, -3.52, -3.08], "images_eV": [-3.94, -3.11, -1.87, -0.78, -0.64, 0.02, 0.52, 0.52, 0.0], "images_cell_moment_muB": [1.0, 1.0, 1.0, 1.0, 1.0, 5.0, 5.0, 5.0, 5.0]}, {"minimum_eV": 0.0, "height_A": -3.08, "nearest_neighbours_A": {"Se": [2.52, 2.52, 2.63], "W": [3.06]}}]}, "structures": {"about": "Cartesian positions in Å, from r²SCAN+rVV10, of the guest and of 24 of the sheet's atoms about its way.", "cell": [[15.44, 8.914, 0.0], [-15.44, 8.914, 0.0], [0.0, 0.0, 17.0]], "empty": ["W 5.15 -0.99 0.00", "W 3.43 1.98 0.00", "Se 5.15 0.99 1.62", "Se 5.15 0.99 -1.62", "W 0.00 1.98 0.00", "Se 1.72 0.99 1.62", "Se 1.72 0.99 -1.62", "W -3.43 -3.96 0.00", "Se -1.72 -4.95 1.62", "Se -1.72 -4.95 -1.62", "W 0.00 -3.96 0.00", "Se 1.72 -4.95 1.62", "Se 1.72 -4.95 -1.62", "W -1.72 -0.99 0.00", "Se 0.00 -1.98 1.62", "Se 0.00 -1.98 -1.62", "W 3.43 -3.96 0.00", "W 1.72 -0.99 0.00", "Se 3.43 -1.98 1.62", "Se 3.43 -1.98 -1.62", "Se -3.43 -1.98 1.62", "Se -3.43 -1.98 -1.62", "Se -1.72 0.99 1.62", "Se -1.72 0.99 -1.62"], "landing_from_above": ["Ta 0.00 -4.10 3.16", "W 5.16 -0.98 -0.01", "W 3.43 1.99 -0.01", "Se 5.16 1.00 1.61", "Se 5.15 1.00 -1.63", "W 0.00 1.98 0.00", "Se 1.73 1.01 1.62", "Se 1.72 0.98 -1.62", "W -3.49 -3.93 0.00", "Se -1.84 -4.99 1.68", "Se -1.71 -4.95 -1.55", "W 0.00 -4.00 0.10", "Se 1.85 -4.99 1.69", "Se 1.71 -4.95 -1.55", "W -1.76 -0.98 0.02", "Se 0.00 -1.94 1.65", "Se 0.00 -2.01 -1.54", "W 3.49 -3.93 0.00", "W 1.76 -0.98 0.02", "Se 3.47 -1.96 1.64", "Se 3.44 -1.96 -1.63", "Se -3.47 -1.96 1.64", "Se -3.44 -1.96 -1.63", "Se -1.73 1.01 1.62", "Se -1.72 0.98 -1.62"], "deepest_minimum": ["Ta 0.33 -0.30 0.00", "W 5.50 -1.29 0.00", "W 3.39 2.41 0.00", "Se 5.03 0.91 1.57", "Se 5.03 0.91 -1.57", "W 0.03 2.35 0.00", "Se 1.74 1.25 1.67", "Se 1.74 1.25 -1.67", "W -3.59 -4.04 0.00", "Se -1.84 -5.02 1.62", "Se -1.84 -5.02 -1.62", "W -0.11 -4.07 0.00", "Se 1.69 -4.92 1.62", "Se 1.69 -4.92 -1.62", "W -2.11 -1.29 0.00", "Se -0.28 -2.13 1.67", "Se -0.28 -2.13 -1.67", "W 3.48 -4.04 0.00", "W 3.15 -0.18 0.00", "Se 3.63 -2.07 1.63", "Se 3.63 -2.07 -1.63", "Se -3.69 -2.14 1.71", "Se -3.69 -2.14 -1.72", "Se -1.62 0.89 1.56", "Se -1.62 0.90 -1.56"], "top_of_the_path": ["Ta 1.20 -3.26 3.50", "W 5.16 -0.98 0.00", "W 3.44 1.99 0.00", "Se 5.15 1.00 1.62", "Se 5.16 1.00 -1.62", "W -0.01 1.97 0.00", "Se 1.72 1.00 1.62", "Se 1.72 1.01 -1.62", "W -3.43 -3.95 0.00", "Se -1.72 -4.96 1.62", "Se -1.73 -4.96 -1.63", "W -0.03 -3.98 -0.03", "Se 1.73 -4.93 1.57", "Se 1.73 -4.97 -1.61", "W -1.76 -0.97 0.01", "Se 0.02 -1.98 1.56", "Se -0.01 -1.96 -1.61", "W 3.47 -3.94 -0.01", "W 1.75 -0.97 -0.02", "Se 3.43 -1.98 1.64", "Se 3.45 -1.97 -1.63", "Se -3.45 -1.98 1.63", "Se -3.45 -1.97 -1.62", "Se -1.73 1.01 1.63", "Se -1.73 1.00 -1.62"]}, "notes_on_the_results": {"doubts": ["The finer k-mesh moved r²SCAN+rVV10's barrier from 0.52 to 0.62 eV, so it probably depends on the cell's size too."]}, "run_times": ["relaxation with r²SCAN+rVV10 in our DFT code (3 atoms): 8 s on 8 vCPUs (AMD EPYC).", "starting structures, relaxed by the learned potential PET-MAD-S 1.6 (81 atoms): 47 s on 4 vCPUs (AMD EPYC).", "r²SCAN+rVV10 relaxations in our DFT code, with searches for lower electronic states, 11 runs (81 to 82 atoms): 143 to 7,184 s each on 16 vCPUs (AMD EPYC, AMD EPYC 9755, Intel Xeon).", "a search for resting places and paths, by the learned potential PET-MAD-S 1.6 (82 atoms): 1,216 s on 8 vCPUs (AMD EPYC).", "r²SCAN+rVV10 climbing elastic band in our DFT code, with a search for lower electronic states at its top, 2 runs (82 atoms): 7,232 to 7,928 s each on 16 vCPUs (AMD EPYC 9755).", "single points in our DFT code, with searches for lower electronic states, by r²SCAN+rVV10, rev-vdW-DF2, RPBE, 5 runs (1 to 82 atoms): 84 to 2,354 s each on 16 vCPUs (AMD EPYC, AMD EPYC 9755, Intel Xeon 6975P-C).", "HSE06+rVV10 single point in our DFT code, started from r²SCAN+rVV10's, with searches for lower electronic states, 3 runs (82 atoms): 66 to 102 s each on one H100.", "single points in our DFT code, with searches for lower electronic states, by r²SCAN+rVV10 (81 atoms): 233 s on 16 vCPUs (Intel Xeon 6975P-C).", "HSE06+rVV10 single point in our DFT code, started from r²SCAN+rVV10's, with searches for lower electronic states, 2 runs (1 to 81 atoms): 16 to 45 s each on one H200.", "r²SCAN+rVV10 relaxation of the solid metal in our DFT code (1 atoms): 20 s on 8 vCPUs (AMD EPYC)."]}